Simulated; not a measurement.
{"title": "On ScF₃(100) at its sixfold site, BCl₃ hands one Cl to one Sc atom, and leaves with one of the surface's halogen atoms", "sort": "barrier of a ligand exchange", "process": "A model of a step in thermal atomic layer etching. Materials and reagents are varied systematically, so this pair needn't be a known or workable etch.", "equation": "F* + BCl₃ → Cl* + BFCl₂", "notation": "A star marks what is bound to the surface. Each gas is the one written molecule, though some would condense or form dimers, as those of Al and Ga do strongly.", "surface": "ScF₃(100) at its sixfold site. The reacting atom is one of the top Sc atoms, chosen for its bonds to F. It starts with 6 F as neighbours, of which 1 F is terminal. Only paths that hand the ligand to that atom were searched.", "series": [{"series": "On fluorides and fluorinated surfaces, BCl₃ hands one Cl to a metal atom, and leaves with one of the surface's halogen atoms", "what_changes": "the surface", "here": "ScF₃(100) at its sixfold site"}, {"series": "On ScF₃(100) at its sixfold site, a reagent hands one Cl to one Sc atom, and leaves with one of the surface's halogen atoms", "what_changes": "the reagent", "here": "BCl₃"}, {"series": "On ScF₃(100) at its sixfold site, MCl₃ hands one Cl to one Sc atom, and leaves with one of the surface's halogen atoms", "what_changes": "the central atom M", "here": "B"}, {"series": "On ScF₃(100) at its sixfold site, BL₃ hands one L to one Sc atom, and leaves with one of the surface's halogen atoms", "what_changes": "the ligand L", "here": "Cl"}], "method": {"slab": "The slab was cut from the crystal, at r²SCAN+rVV10's lattice, as a stoichiometric and nonpolar one whose ending the learned potential PET-MAD chose. Both its sides were relaxed in r²SCAN+rVV10 before its lowest atoms were held. For this record DFT relaxed all but the 35 held atoms of the slab's 120 (Sc₃₀F₉₀), in a periodic cell of 12.72 by 12.72 Å at 90° (1.62 nm²) that is 27.5 Å high.", "dft": "Plane-wave PAW DFT, with a cutoff of 570 eV (around which the plane waves fade out), the Γ point alone, Gaussian smearing of 0.02 eV and a dipole correction. Each gas is one molecule in a box, at the same cutoff. Structures were converged on r²SCAN+rVV10's own forces, to 0.03 eV/Å unless a doubt says otherwise, by our optimiser, in which a learned potential only chooses the next point. Each energy is then a single point with a search for lower electronic states, magnetic ones included. The values in HSE06-D3(BJ), rev-vdW-DF2, RPBE and ωB97M-V are such single points on r²SCAN+rVV10's structures, and not those methods' own minima or saddles. RPBE has no dispersion term, so can put a state that dispersion binds, as it does a large adsorbed molecule, far too high.", "search": "Paths were searched with the potential PET-MAD (PET-MAD-S 1.6, learned from r²SCAN without spin), with D3(BJ) added. From 45 choices of reacting atoms it relaxed 256 poses with the bonds half made, tried to climb from 41 of them to saddles, and drove the bonds from 20 other starts, and found 52 paths, repeats included. The choices were of these sorts: B goes to a terminal F of the same Sc atom; B goes to a bridging F of the same Sc atom; B goes to a bridging F that isn't bonded to that Sc atom. 6 of the lowest paths were then tried in DFT. The record gives one that runs downhill from the gas if there is one, and otherwise the lowest, preferring those without side reactions. Each saddle has a negative curvature in DFT, and was followed down on both sides. A lower path, or another reaction altogether, may exist. Where a path's products lie above its saddle, it was ranked mostly by their energy in the potential. The chosen path began with the reagent's centre already on the anion, so DFT also sought the way there, by drawing that bond apart. The potential also searched for deeper bound states, from about 30 starts in which the ligand had already passed. In r²SCAN+rVV10, none had a rise to the products over 0.1 eV above the path's largest.", "zero_point_terms": "They are harmonic, from the vibrations of 11 atoms at and around the reacting bonds, with all the others held.", "warnings": "The optimiser's points go through the program's interface for dynamics, which can warn of a trajectory's energy whenever the search jumps to an unrelated structure. A real change of electronic state at a given structure shows against its single point, and is then listed as a doubt."}, "known_errors": ["This sort missed our check against the temperatures at which chlorosilanes begin to exchange Cl for F on fluoride powders, which tests only an order. Over 14 cases, the path's highest point over the free reagent in r²SCAN+rVV10 put 16 of 22 like pairs (73%) in the measured order, where the mark was 75% and chance gives 50%. No other reagent or sort of surface was tested. Si(CH₃)₄, which doesn't react, lay above SiCl₄ on 5 of the 5 fluorides that have both values, where the mark was 5 of 6. No single step's measured barrier was found.", "A search with twice the effort and another seed led DFT to a highest saddle or a product over 0.1 eV lower in 8 of 28 repeated cases (by up to 1.19 eV), and to another sort of outcome in 3. On bare oxides alone, it found a lower one in 4 of 7. A finer k-mesh changed 14 cases' energies by 0.003 eV on average (0.4% of their mean size), and by at most 0.01.", "Molecules and crystals passed our check of the changes between like cases, against measured or tabulated enthalpies, which include the vibrations that these energies lack. r²SCAN+rVV10's mean errors, with their shares of the enthalpies' mean size, were 0.17 eV (5%) for 19 sublimations of halides, 0.10 eV (9%) for 13 gaseous dimers and adducts, 0.31 eV (33%) for 9 gas reactions that each exchange two to four F for Cl (half of it from InF₃ alone) and 0.33 eV (35%) for 4 reactions that form gaseous acetylacetonates. In the first two groups its values mostly lie above the enthalpies. On r²SCAN+rVV10's structures the four shares were 4, 8, 50 and 52% in HSE06-D3(BJ); 11, 10, 39 and 46% in rev-vdW-DF2; 43, 42, 41 and 53% in RPBE; 4, 5, 35 and 24% in ωB97M-V.", "Energies are electronic ones, extrapolated to no smearing, with no zero-point, thermal or entropy terms and no spin–orbit coupling. They hold for this slab and coverage, and the slab's size wasn't varied for this case."], "reacting_bonds": {"site_and_mechanism": "B goes to a terminal F of the same Sc atom", "bonds_to_form": ["Cl122–Sc30", "B121–F115"], "bonds_to_break": ["B121–Cl122"], "bonds_free_to_break_or_stay": ["F115–Sc30"]}, "outcome": "Two saddles were found on the path. The step's largest rise is from the path's end to the products apart.", "values": [{"quantity": "barrier", "definition": "The energy of saddle 2 less that of the path's start. It's the path's largest rise from a minimum to a later saddle.", "eV": {"r²SCAN+rVV10": 0.27, "HSE06-D3(BJ)": 0.34, "rev-vdW-DF2": 0.27, "RPBE": 0.26, "ωB97M-V": 0.29}, "agreement": "The slab's 4 methods with dispersion span 0.07 eV, or 26% of r²SCAN+rVV10's value.", "zero_point_term_to_add_eV": {"r²SCAN+rVV10": -0.01}}, {"quantity": "saddle's energy from the gas", "definition": "The energy of saddle 2 less that of the reactants apart. It's negative where the saddle lies below the gas's level.", "eV": {"r²SCAN+rVV10": -0.99, "HSE06-D3(BJ)": -0.83, "rev-vdW-DF2": -0.66, "RPBE": 0.29, "ωB97M-V": -1.0}, "agreement": "The slab's 4 methods with dispersion agree on the sign, and span 0.34 eV, or 34% of r²SCAN+rVV10's value. RPBE, without dispersion, has the opposite sign to r²SCAN+rVV10.", "zero_point_term_to_add_eV": {"r²SCAN+rVV10": 0.04}}, {"quantity": "reverse barrier", "definition": "The energy of saddle 2 less that of the path's end. It's the largest such rise on the way back from the path's end.", "eV": {"r²SCAN+rVV10": 0.95, "HSE06-D3(BJ)": 0.96, "rev-vdW-DF2": 0.82, "RPBE": 0.79, "ωB97M-V": 1.01}, "agreement": "The slab's 4 methods with dispersion span 0.19 eV, or 20% of r²SCAN+rVV10's value.", "zero_point_term_to_add_eV": {"r²SCAN+rVV10": -0.03}}, {"quantity": "largest rise", "definition": "Each method's own largest rise from one state to a later one, between the reactants and the products, among the states that it calculated. In r²SCAN+rVV10 it's from the path's end to the products apart.", "eV": {"r²SCAN+rVV10": 1.37, "HSE06-D3(BJ)": 1.29, "rev-vdW-DF2": 1.05, "RPBE": 0.29, "ωB97M-V": 1.39}, "agreement": "The slab's 4 methods with dispersion span 0.34 eV, or 25% of r²SCAN+rVV10's value.", "zero_point_term_to_add_eV": {"r²SCAN+rVV10": -0.03}}, {"quantity": "adsorption energy", "definition": "The energy of the path's start less that of the reactants apart. It's negative where the gas binds. That state is a chemically bound adduct, with B121–F115 formed. Only places near the reacting sites were searched.", "eV": {"r²SCAN+rVV10": -1.26, "HSE06-D3(BJ)": -1.17, "rev-vdW-DF2": -0.93, "RPBE": 0.03, "ωB97M-V": -1.29}, "agreement": "The slab's 4 methods with dispersion agree on the sign, and span 0.36 eV, or 29% of r²SCAN+rVV10's value.", "zero_point_term_to_add_eV": {"r²SCAN+rVV10": 0.05}}, {"quantity": "reaction energy", "definition": "The energy of the products apart less that of the reactants apart. It's negative where the step releases energy. The surface after was relaxed from this path's end, and may not be in its lowest form.", "eV": {"r²SCAN+rVV10": -0.56, "HSE06-D3(BJ)": -0.5, "rev-vdW-DF2": -0.42, "RPBE": -0.22, "ωB97M-V": -0.63}, "agreement": "The slab's 4 methods with dispersion agree on the sign, and span 0.21 eV, or 38% of r²SCAN+rVV10's value. RPBE, without dispersion, has the same sign as r²SCAN+rVV10.", "zero_point_term_to_add_eV": {"r²SCAN+rVV10": 0.03}}, {"quantity": "reaction energy before anything leaves", "definition": "The energy of the path's end less that of the reactants apart.", "eV": {"r²SCAN+rVV10": -1.94, "HSE06-D3(BJ)": -1.79, "rev-vdW-DF2": -1.48, "RPBE": -0.5, "ωB97M-V": -2.01}, "agreement": "The slab's 4 methods with dispersion agree on the sign, and span 0.53 eV, or 27% of r²SCAN+rVV10's value. RPBE, without dispersion, has the same sign as r²SCAN+rVV10.", "zero_point_term_to_add_eV": {"r²SCAN+rVV10": 0.06}}, {"quantity": "desorption energy of what leaves", "definition": "The energy of the products apart less that of the path's end. It includes the surface's relaxation afterwards, and no barrier to it was searched for.", "eV": {"r²SCAN+rVV10": 1.37, "HSE06-D3(BJ)": 1.29, "rev-vdW-DF2": 1.05, "RPBE": 0.28, "ωB97M-V": 1.39}, "agreement": "The slab's 4 methods with dispersion agree on the sign, and span 0.34 eV, or 25% of r²SCAN+rVV10's value. RPBE, without dispersion, has the same sign as r²SCAN+rVV10.", "zero_point_term_to_add_eV": {"r²SCAN+rVV10": -0.03}}], "rate_constants": {"about": "log₁₀ of rates in s⁻¹ over one saddle at one site, by harmonic transition-state theory. Each takes its method's energies, and r²SCAN+rVV10's quantum vibrations of the atoms that the zero-point terms cover, with those under 50 cm⁻¹ raised to that. The spread is that of the methods with dispersion. It isn't the whole error, since tunnelling, other paths, anharmonic motion and the other atoms' entropy are left out. None is given where a barrier is too low for the theory, or from a molecule that the method binds by under 3kT. They haven't been checked against measurements, and aren't rates of growth or etching.", "tables": [{"of": "From the path's start over saddle 2. The molecule can desorb instead, so this doesn't rank gases by how readily they react. The products lie above this saddle, so the whole step can be far slower.", "rates": [{"celsius": 150, "log10_per_second": {"r²SCAN+rVV10": 9.9, "HSE06-D3(BJ)": 9.0, "rev-vdW-DF2": 9.8, "RPBE": null, "ωB97M-V": 9.6}, "spread_in_decades": 0.9}, {"celsius": 250, "log10_per_second": {"r²SCAN+rVV10": 10.5, "HSE06-D3(BJ)": 9.8, "rev-vdW-DF2": 10.5, "RPBE": null, "ωB97M-V": 10.2}, "spread_in_decades": 0.7}, {"celsius": 350, "log10_per_second": {"r²SCAN+rVV10": 10.9, "HSE06-D3(BJ)": 10.3, "rev-vdW-DF2": 10.9, "RPBE": null, "ωB97M-V": 10.7}, "spread_in_decades": 0.6}]}, {"of": "Backwards from the path's end over saddle 2. The molecule can desorb instead, so this doesn't rank gases by how readily they react.", "rates": [{"celsius": 150, "log10_per_second": {"r²SCAN+rVV10": 2.0, "HSE06-D3(BJ)": 1.9, "rev-vdW-DF2": 3.6, "RPBE": 3.9, "ωB97M-V": 1.2}, "spread_in_decades": 2.4}, {"celsius": 250, "log10_per_second": {"r²SCAN+rVV10": 4.2, "HSE06-D3(BJ)": 4.1, "rev-vdW-DF2": 5.4, "RPBE": 5.7, "ωB97M-V": 3.5}, "spread_in_decades": 1.9}, {"celsius": 350, "log10_per_second": {"r²SCAN+rVV10": 5.6, "HSE06-D3(BJ)": 5.6, "rev-vdW-DF2": 6.7, "RPBE": 6.9, "ωB97M-V": 5.1}, "spread_in_decades": 1.6}]}]}, "notes": ["The bond B121–F115 is already made at the path's start, so the reagent is chemically bound there. Any barrier on the way into that adduct is unknown."], "states": {"about": "All of these are r²SCAN+rVV10's, unless a key names another method. An atom's number is its place in the cell, and a bonded neighbour is any atom within about 1.3 times the sum of the covalent radii, which at a saddle can be a mere contact. Energies count from the surface before the step, with any arriving gas far away. An imaginary wavenumber is from DFT's curvature along a direction that the optimiser's model gave, so its size is a lower limit. Stiff vibrations are the harmonic ones above 1300 cm⁻¹, of the atoms around the reacting bonds alone. A slab's gap and edges are those of the whole thin slab at its k-points, surface states and underside included, so they aren't the material's own. Where a molecule has no bound empty level, its LUMO is a state of its box. The dipole is the whole cell's, and is positive where its positive end is on top.", "in_order": [{"state": "the surface before the step", "is": "a minimum", "lengths_Å": {"F115–Sc30": 1.83}, "bonded_neighbours_Å": {"Sc30": "F115 1.83, F93 2.07, F106 2.07, F110 2.07, F92 2.07, F90 2.15", "F115": "Sc30 1.83"}, "bader_charges_e": {"Sc30": 2.25, "F115": -0.69}, "gap_eV": {"r²SCAN+rVV10": 5.96, "HSE06-D3(BJ)": 7.66}, "band_edges_from_the_vacuum_eV": {"r²SCAN+rVV10": {"highest_filled": -10.08, "lowest_empty": -4.12}, "HSE06-D3(BJ)": {"highest_filled": -11.18, "lowest_empty": -3.52}}, "dipole_e_Å": 0.01}, {"state": "the arriving gas", "is": "a molecule of BCl₃", "lengths_Å": {"B121–Cl122": 1.74}, "bonded_neighbours_Å": {"B121": "Cl122 1.74, Cl123 1.74, Cl124 1.74", "Cl122": "B121 1.74"}, "bader_charges_e": {"B121": 2.12, "Cl122": -0.71}, "homo_lumo_gap_eV": {"r²SCAN+rVV10": 5.6, "HSE06-D3(BJ)": 6.52}}, {"state": "the path's start", "is": "a minimum", "energy_eV": -1.26, "lengths_Å": {"Cl122–Sc30": 4.01, "B121–F115": 1.44, "B121–Cl122": 1.91, "F115–Sc30": 2.09}, "bonded_neighbours_Å": {"Sc30": "F90 1.98, F106 1.99, F110 2.00, F92 2.03, F93 2.03, F115 2.09", "F115": "B121 1.44, Sc30 2.09", "B121": "F115 1.44, Cl123 1.77, Cl124 1.91, Cl122 1.91", "Cl122": "B121 1.91, Sc29 2.74"}, "bader_charges_e": {"Sc30": 2.29, "F115": -0.85, "B121": 2.18, "Cl122": -0.69, "sum over the atoms from the gas": 0.1}, "gap_eV": {"r²SCAN+rVV10": 4.37, "HSE06-D3(BJ)": 5.69}, "dipole_e_Å": 0.02, "other_bonds_since_the_reactants": "Sc27–Cl124 and Sc29–Cl122 formed"}, {"state": "saddle 1", "is": "a saddle", "energy_eV": -1.07, "lengths_Å": {"Cl122–Sc30": 3.12, "B121–F115": 1.44, "B121–Cl122": 1.87, "F115–Sc30": 2.17}, "angles_deg": {"B121–Cl122–Sc30": 74, "F115–Sc30–Cl122": 56, "Cl122–B121–F115": 104, "Sc30–F115–B121": 122}, "imaginary_wavenumber_per_cm": 54, "bonded_neighbours_Å": {"Sc30": "F106 1.99, F90 2.01, F110 2.03, F92 2.05, F93 2.05, F115 2.17", "F115": "B121 1.44, Sc30 2.17", "B121": "F115 1.44, Cl123 1.77, Cl122 1.87, Cl124 1.92", "Cl122": "B121 1.87"}, "bader_charges_e": {"Sc30": 2.29, "F115": -0.85, "B121": 2.19, "Cl122": -0.72}, "gap_eV": {"r²SCAN+rVV10": 4.27, "HSE06-D3(BJ)": 5.57}, "dipole_e_Å": -0.03, "other_bonds_since_the_reactants": "Sc27–Cl124 formed"}, {"state": "intermediate 1", "is": "a minimum", "energy_eV": -1.25, "lengths_Å": {"Cl122–Sc30": 2.51, "B121–F115": 1.34, "B121–Cl122": 2.05, "F115–Sc30": 3.34}, "other_bonds_since_the_reactants": "Sc27–Cl124 formed"}, {"state": "saddle 2", "is": "a saddle", "energy_eV": -0.99, "lengths_Å": {"Cl122–Sc30": 2.66, "B121–F115": 1.36, "B121–Cl122": 2.33, "F115–Sc30": 2.4}, "angles_deg": {"B121–Cl122–Sc30": 81, "F115–Sc30–Cl122": 64, "Cl122–B121–F115": 91, "Sc30–F115–B121": 118}, "imaginary_wavenumber_per_cm": 143, "bonded_neighbours_Å": {"Sc30": "F106 2.00, F90 2.02, F92 2.04, F110 2.04, F93 2.09, F115 2.40, Cl122 2.66", "F115": "B121 1.36, Sc30 2.40", "B121": "F115 1.36, Cl123 1.74, Cl124 1.81, Cl122 2.33", "Cl122": "B121 2.33, Sc30 2.66, Sc29 2.82"}, "bader_charges_e": {"Sc30": 2.27, "F115": -0.86, "B121": 2.2, "Cl122": -0.67}, "gap_eV": {"r²SCAN+rVV10": 5.07, "HSE06-D3(BJ)": 6.4}, "dipole_e_Å": 0.34, "other_bonds_since_the_reactants": "Sc27–Cl124 and Sc29–Cl122 formed"}, {"state": "the path's end", "is": "a minimum", "energy_eV": -1.94, "lengths_Å": {"Cl122–Sc30": 2.53, "B121–F115": 1.35, "B121–Cl122": 5.47, "F115–Sc30": 3.8}, "bonded_neighbours_Å": {"Sc30": "F106 2.00, F90 2.02, F110 2.04, F92 2.04, F93 2.11, Cl122 2.53", "F115": "B121 1.35", "B121": "F115 1.35, F114 1.47, Cl123 1.78, Cl124 1.97", "Cl122": "Sc30 2.53, Sc29 2.63"}, "bader_charges_e": {"Sc30": 2.25, "F115": -0.87, "B121": 2.31, "Cl122": -0.7}, "gap_eV": {"r²SCAN+rVV10": 4.31, "HSE06-D3(BJ)": 5.66}, "dipole_e_Å": 0.01, "other_bonds_since_the_reactants": "Sc27–Cl124, Sc29–Cl122 and F114–B121 formed"}, {"state": "the surface after the step", "is": "a minimum", "lengths_Å": {"Cl122–Sc30": 2.51}, "bonded_neighbours_Å": {"Sc30": "F110 2.02, F90 2.02, F106 2.03, F92 2.03, F93 2.11, Cl122 2.51", "Cl122": "Sc30 2.51, Sc29 2.66"}, "bader_charges_e": {"Sc30": 2.25, "Cl122": -0.7}, "gap_eV": {"r²SCAN+rVV10": 4.97, "HSE06-D3(BJ)": 6.3}, "band_edges_from_the_vacuum_eV": {"r²SCAN+rVV10": {"highest_filled": -8.89, "lowest_empty": -3.92}, "HSE06-D3(BJ)": {"highest_filled": -9.59, "lowest_empty": -3.29}}, "dipole_e_Å": 0.18, "other_bonds_since_the_reactants": "Sc29–Cl122 formed"}, {"state": "the leaving gas", "is": "a molecule of BCl₂F", "lengths_Å": {"B121–F115": 1.31}, "stiff_vibrations_per_cm": [1322], "bonded_neighbours_Å": {"F115": "B121 1.31", "B121": "F115 1.31, Cl123 1.74, Cl124 1.74"}, "bader_charges_e": {"F115": -0.84, "B121": 2.27}, "homo_lumo_gap_eV": {"r²SCAN+rVV10": 6.59, "HSE06-D3(BJ)": 7.53}}]}, "structures": {"about": "Positions in Å of the reacting groups and the atoms that hold them, with the vacuum along +z. The minima and saddles are r²SCAN+rVV10's. The slab is periodic in its plane, so two bonded atoms may be printed a cell apart.", "the path's start": "Sc27 3.77 -1.22 16.01; Sc29 1.31 3.74 15.99; Sc30 -0.05 -0.03 16.07; F90 -0.38 -0.29 14.14; F92 -1.95 0.62 16.36; F93 -0.66 -1.94 16.43; F106 1.81 -0.67 15.76; F110 0.55 1.84 15.73; F114 2.48 -5.06 18.21; F115 0.52 0.27 18.06; B121 1.58 0.79 18.89; Cl122 1.77 2.63 18.45; Cl123 1.17 0.61 20.61; Cl124 3.15 -0.21 18.49", "saddle 1": "Sc27 3.79 -1.27 16.00; Sc29 1.26 3.82 15.88; Sc30 0.03 0.03 16.18; F90 -0.29 -0.13 14.21; F92 -1.90 0.66 16.47; F93 -0.72 -1.88 16.15; F106 1.87 -0.59 15.79; F110 0.49 1.94 15.69; F114 2.52 -4.95 18.17; F115 0.48 -0.83 18.12; B121 1.52 -0.29 18.96; Cl122 1.69 1.48 18.38; Cl123 1.13 -0.46 20.68; Cl124 3.13 -1.25 18.55", "saddle 2": "Sc27 3.78 -1.29 15.97; Sc29 1.23 3.68 15.89; Sc30 0.03 0.11 16.12; F90 -0.29 -0.32 14.18; F92 -1.91 0.69 16.40; F93 -0.69 -1.85 16.27; F106 1.89 -0.57 15.84; F110 0.44 1.90 15.23; F114 2.47 -5.04 18.19; F115 0.64 -0.90 18.22; B121 1.53 -0.23 19.00; Cl122 0.99 1.78 17.96; Cl123 1.13 0.06 20.67; Cl124 3.27 -0.58 18.62", "the path's end": "Sc27 3.79 -1.38 16.00; Sc29 1.20 3.61 15.91; Sc30 0.07 0.17 16.06; F90 -0.12 -0.43 14.14; F92 -1.90 0.70 16.20; F93 -0.65 -1.79 16.36; F106 1.89 -0.65 16.12; F110 0.55 1.87 15.04; F114 2.59 -4.52 18.11; F115 1.13 -2.77 18.23; B121 2.23 -3.28 18.82; Cl122 0.70 1.87 17.82; Cl123 2.12 -3.60 20.57; Cl124 3.73 -2.05 18.49"}, "doubts": ["Some of these results are doubtful; see the notes after them."], "notes_on_the_results": {"doubts": ["The scan of the way into the adduct rose to about the highest given state's energy or above, and the way in from beyond its end wasn't calculated. So a higher saddle further out isn't ruled out."]}, "run_times": ["search for a molecule's low forms with the learned potential OrbMol-v2, 2 runs (4 atoms): 10 to 11 s each on 8 vCPUs (AMD EPYC).", "search for the step's paths with the learned potential PET-MAD and D3(BJ) (124 atoms): 6,153 s on 16 vCPUs (AMD EPYC).", "r²SCAN+rVV10 relaxation, with the learned potential PET-MAD choosing the steps, 12 runs (120 to 124 atoms): 48 to 409 s each on 16 vCPUs (AMD EPYC, AMD EPYC 9755, Intel Xeon, Intel Xeon 6975P-C).", "r²SCAN+rVV10 single point, with a search for lower electronic states, 17 runs (120 to 124 atoms): 88 to 465 s each on 16 vCPUs (AMD EPYC, AMD EPYC 9755, Intel Xeon, Intel Xeon 6975P-C).", "r²SCAN+rVV10 relaxation of a molecule in the DFT code, with the learned potential PET-MAD choosing the steps, 3 runs (4 atoms): 14 to 18 s each on 8 vCPUs (AMD EPYC, AMD EPYC 9755).", "r²SCAN+rVV10 single point of a molecule in the DFT code, with a search for lower electronic states, 5 runs (4 atoms): 17 to 38 s each on 8 vCPUs (AMD EPYC, AMD EPYC 9755).", "r²SCAN+rVV10 search for saddles and their ends in the DFT code, with the learned potential PET-MAD choosing the steps, 2 runs (124 atoms): 2,109 to 4,804 s each on 16 vCPUs (AMD EPYC, Intel Xeon).", "rev-vdW-DF2 single point of a molecule in the DFT code, with a search for lower electronic states, 4 runs (4 atoms): 12 to 36 s each on 8 vCPUs (AMD EPYC, Intel Xeon).", "RPBE single point of a molecule in the DFT code, with a search for lower electronic states, 4 runs (4 atoms): 7 to 18 s each on 8 vCPUs (AMD EPYC, AMD EPYC 9755).", "HSE06-D3(BJ) single point of a molecule in the DFT code, with a search for lower electronic states, 4 runs (4 atoms): 13 to 36 s each on 8 vCPUs (AMD EPYC, AMD EPYC 9755).", "ωB97M-V single point of a molecule in the DFT code, with a search for lower electronic states, 4 runs (4 atoms): 33 to 93 s each on 8 vCPUs (AMD EPYC, Intel Xeon).", "rev-vdW-DF2 single point, with a search for lower electronic states, 3 runs (120 atoms): 55 to 92 s each on 16 vCPUs (AMD EPYC, Intel Xeon).", "RPBE single point, with a search for lower electronic states, 3 runs (120 atoms): 38 to 49 s each on 16 vCPUs (AMD EPYC, Intel Xeon).", "HSE06-D3(BJ) single point, with a search for lower electronic states, 2 runs (120 atoms): 437 to 710 s each on 16 vCPUs (AMD EPYC, Intel Xeon).", "ωB97M-V single point, with a search for lower electronic states, 2 runs (120 atoms): 2,180 to 4,051 s each on 16 vCPUs (Intel Xeon).", "rev-vdW-DF2 single points on 5 structures in the DFT code, with a search for lower electronic states (124 atoms): 318 s on 16 vCPUs (AMD EPYC).", "RPBE single points on 5 structures in the DFT code, with a search for lower electronic states (124 atoms): 332 s on 16 vCPUs (Intel Xeon).", "HSE06-D3(BJ) single points on 5 structures in the DFT code, with a search for lower electronic states (124 atoms): 95 s on one H100.", "ωB97M-V single points on 5 structures in the DFT code, with a search for lower electronic states (124 atoms): 262 s on one H100.", "r²SCAN+rVV10 force constants by finite differences in the DFT code, 6 runs (120 to 124 atoms): 409 to 1,990 s each on 16 vCPUs (AMD EPYC, Intel Xeon).", "r²SCAN+rVV10 force constants by finite differences in the DFT code, 2 runs (4 atoms): 57 to 107 s each on 8 vCPUs (AMD EPYC, Intel Xeon).", "search for bound states with the learned potential PET-MAD and D3(BJ) (124 atoms): 250 s on 16 vCPUs (AMD EPYC).", "HSE06-D3(BJ) single point, with a search for lower electronic states (120 atoms): 24 s on one H100.", "ωB97M-V single point, with a search for lower electronic states (120 atoms): 54 s on one H200.", "search for low forms with the learned potential PET-MAD and D3(BJ) (120 atoms): 842 s on 16 vCPUs (Intel Xeon).", "r²SCAN+rVV10 relaxation of a molecule in the DFT code, with the learned potential OrbMol-v2 choosing the steps, 2 runs (4 atoms): 14 to 22 s each on 16 vCPUs (AMD EPYC)."]}